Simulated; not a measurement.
{"material": "amorphous Si₅₀Sr₄₀Ca₁₀ oxynitride with 35% N", "family": "silicate glasses and oxynitrides", "design": {"base": "Si", "second": "Sr", "second_percent": 40, "third": "Ca", "third_percent": 10, "fourth": null, "fourth_percent": 0, "nitrogen": 35}, "nominal_atomic_percent": {"Ca": 4.39, "N": 19.63, "O": 36.45, "Si": 21.96, "Sr": 17.57}, "method": "One cell of this glass, which learned potentials quenched from the melt and DFT then relaxed. One cell's values scatter about the glass's. Springs kept the hot anions from pairing. So fast a quench leaves more disorder than a real glass has, and the composition may really crystallise or unmix. VASP then calculated the cells in r²SCAN+rVV10 at one k-point, without spin. A cell counts as relaxed if no force is over 0.15 eV/Å. A learned potential proposes how the ions follow a strain or a field, and directions in which it slides are pinned. That can leave one cell's modulus a fifth too high. The moduli are Voigt's averages, an upper bound. Neighbours are counted within 1.32 times the cation's usual distance to its three nearest anions, and their means are over the cations. The mean bond length averages each kind of bond's median. The formation energy is from the elements' crystals and molecules, whose runs had their own cutoff and k-meshes, with no correction. The electrons' responses are plain r²SCAN's. The spectrum is of independent electrons on a finer mesh, with the empty bands raised by HSE06's shift. Tauc's line is fitted where α is 30,000 to 200,000 per cm, and no gap is given where it ends well below the cells' lowest transitions. The index is at 633 nm, from ε∞ in a finite field, with that spectrum's dispersion.", "check_against_measurements": {"summary": "Against measurements on dense films and bulk glasses of oxides and oxynitrides, this method's mean error, and its root-mean-square error in a change, were: density 1% low and 5% (45 cases); Young's modulus 18% low and 21% (29 cases); index 1% high and 3% (34 cases); dielectric constant κ 3% low and 37% (76 cases); Tauc gap 13% low and 23% (31 cases, and 1 with no value). Over amorphous materials of all sorts, they were 1% high and 2% for 50 bond lengths, and 1% high and 13% for 53 coordination numbers. No formation energy or thermal conductivity was compared.", "properties": {"density": {"bar": "met", "least_change_taken_as_resolved": "12%"}, "Young's modulus": {"bar": "missed, with an error in a change of 21% (23% among films), against a bar of 11% and 64% for predicting no change", "least_change_taken_as_resolved": "26%"}, "refractive index": {"bar": "missed, with an error in a change of 4.1% among films, against a bar of 3.5% and 19% for predicting no change", "least_change_taken_as_resolved": "7%"}, "dielectric constant κ": {"bar": "missed, with an error in a change of 37% (45% among films), against a bar of 15% and 90% for predicting no change", "least_change_taken_as_resolved": "45%"}, "Tauc gap": {"bar": "missed, with an error in a change of 23%, against a bar of 9% and 39% for predicting no change", "least_change_taken_as_resolved": "26%"}, "mean bond length": {"bar": "missed, with an error in a change of 2.7% among films, against a bar of 2% and 22% for predicting no change", "least_change_taken_as_resolved": "4%"}, "mean coordination number": {"bar": "missed, with an error in a change of 13% (15% among films), against a bar of 10% and 69% for predicting no change", "least_change_taken_as_resolved": "17%"}}}, "atoms_in_the_cell": {"Ca": 5, "N": 20, "O": 37, "Si": 22, "Sr": 18}, "density_g_per_cm3": 3.737, "youngs_modulus_gpa": 92.639, "mean_coordination": 5.2, "mean_bond_length_angstrom": 2.229, "formation_energy_ev_per_atom": -2.559, "static_dielectric_constant": 11.023, "refractive_index": 1.816, "tauc_gap_ev": 4.716, "bulk_modulus_gpa": 80.868, "shear_modulus_gpa": 35.384, "electronic_dielectric_constant": 3.212, "hse06_gap_between_levels_at_gamma_ev": 4.039, "failures": [], "structure_from_the_learned_potential": {"cubic_cell_side_angstrom": 11.344, "positions_angstrom": {"Ca": [[3.391, 4.64, 2.5], [3.961, 7.78, 5.676], [9.105, 4.823, 4.99], [4.85, 7.461, 1.128], [0.581, 6.291, 3.832]], "N": [[1.717, 8.221, 4.503], [10.206, 5.343, 9.268], [10.348, 9.32, 2.284], [3.271, 3.524, 10.366], [4.617, 10.339, 6.825], [4.458, 3.745, 4.532], [7.058, 9.411, 8.473], [6.057, 3.458, 9.853], [2.304, 10.982, 8.512], [0.409, 3.26, 10.46], [10.871, 9.368, 5.917], [7.679, 4.62, 0.606], [8.491, 8.722, 6.308], [7.931, 6.72, 8.278], [9.673, 7.182, 4.165], [9.653, 10.707, 8.21], [8.926, 2.895, 10.025], [10.411, 6.567, 6.736], [6.923, 3.399, 2.998], [4.241, 8.547, 3.331]], "O": [[1.791, 5.737, 9.685], [2.008, 10.637, 5.91], [0.526, 2.075, 5.118], [10.727, 6.641, 1.793], [10.985, 4.185, 3.737], [0.368, 0.141, 1.353], [6.619, 9.634, 3.614], [9.434, 2.334, 1.999], [5.791, 5.898, 2.369], [9.483, 8.726, 9.973], [2.275, 8.864, 10.294], [3.314, 0.12, 10.946], [7.736, 0.735, 2.95], [1.864, 4.519, 4.964], [5.041, 3.858, 1.047], [6.837, 5.085, 5.037], [2.544, 6.779, 2.388], [7.271, 1.987, 0.616], [6.657, 2.547, 5.707], [0.8, 10.693, 3.775], [4.631, 0.009, 3.243], [5.953, 7.542, 6.691], [2.57, 8.515, 7.327], [1.818, 9.214, 1.916], [4.586, 9.708, 9.487], [8.101, 10.856, 10.596], [5.538, 9.67, 1.248], [4.807, 5.894, 10.71], [8.257, 7.637, 1.861], [2.94, 2.881, 6.682], [5.992, 0.522, 8.627], [10.733, 2.905, 7.998], [1.905, 2.78, 3.001], [1.675, 4.799, 0.848], [8.975, 0.185, 5.778], [8.665, 4.444, 7.121], [3.64, 5.492, 6.676]], "Si": [[0.988, 9.62, 5.041], [4.784, 4.227, 10.744], [0.928, 3.315, 4.184], [7.819, 2.147, 2.188], [5.184, 9.88, 2.86], [3.385, 4.157, 5.756], [5.593, 10.335, 8.255], [9.302, 5.787, 7.883], [8.574, 9.926, 9.341], [7.329, 8.043, 7.441], [3.009, 10.27, 9.907], [6.443, 4.548, 1.753], [1.785, 4.345, 10.61], [0.455, 10.122, 2.207], [9.745, 7.736, 2.524], [9.89, 7.833, 5.712], [7.496, 3.333, 10.82], [9.406, 10.198, 6.597], [10.367, 3.636, 9.45], [2.968, 10.108, 7.208], [2.619, 8.275, 3.065], [6.171, 3.65, 4.592]], "Sr": [[0.481, 0.992, 7.327], [8.001, 9.993, 1.602], [10.147, 0.816, 3.765], [2.072, 1.775, 0.738], [3.986, 1.909, 8.618], [6.939, 7.327, 4.064], [6.55, 0.144, 5.065], [10.421, 4.322, 1.201], [8.412, 6.715, 10.741], [0.166, 8.661, 8.519], [1.187, 7.193, 0.353], [0.938, 4.877, 7.534], [6.294, 5.044, 7.436], [8.211, 1.99, 7.715], [3.709, 7.121, 8.945], [9.934, 0.98, 11.186], [3.086, 1.165, 4.56], [5.748, 0.288, 11.129]]}}, "structure_relaxed_by_dft": {"cubic_cell_side_angstrom": 11.324, "positions_angstrom": {"Ca": [[3.38, 4.626, 2.479], [3.944, 7.775, 5.673], [9.095, 4.812, 5.01], [4.837, 7.447, 1.122], [0.579, 6.271, 3.801]], "N": [[1.714, 8.206, 4.494], [10.18, 5.337, 9.278], [10.334, 9.3, 2.282], [3.272, 3.523, 10.318], [4.611, 10.316, 6.814], [4.453, 3.748, 4.508], [7.055, 9.403, 8.469], [6.059, 3.454, 9.82], [2.311, 10.973, 8.516], [0.421, 3.235, 10.413], [10.858, 9.343, 5.917], [7.664, 4.617, 0.603], [8.479, 8.708, 6.305], [7.915, 6.714, 8.274], [9.66, 7.162, 4.157], [9.648, 10.698, 8.21], [8.921, 2.887, 10.018], [10.38, 6.538, 6.727], [6.918, 3.397, 2.988], [4.241, 8.519, 3.315]], "O": [[1.78, 5.733, 9.652], [1.999, 10.629, 5.914], [0.522, 2.071, 5.125], [10.691, 6.619, 1.777], [10.946, 4.163, 3.718], [0.374, 0.143, 1.344], [6.608, 9.619, 3.613], [9.42, 2.3, 1.953], [5.759, 5.879, 2.373], [9.47, 8.718, 9.973], [2.266, 8.84, 10.278], [3.307, 0.102, 10.97], [7.715, 0.74, 2.966], [1.856, 4.517, 4.938], [5.027, 3.842, 1.036], [6.836, 5.083, 5.034], [2.531, 6.758, 2.377], [7.234, 1.991, 0.613], [6.648, 2.541, 5.689], [0.807, 10.681, 3.771], [4.614, 0.007, 3.223], [5.931, 7.537, 6.701], [2.555, 8.504, 7.322], [1.819, 9.194, 1.906], [4.579, 9.696, 9.477], [8.089, 10.859, 10.582], [5.543, 9.64, 1.239], [4.811, 5.887, 10.69], [8.226, 7.636, 1.864], [2.922, 2.893, 6.666], [5.992, 0.53, 8.613], [10.697, 2.919, 7.965], [1.894, 2.763, 2.997], [1.669, 4.776, 0.832], [8.97, 0.19, 5.77], [8.629, 4.433, 7.132], [3.627, 5.5, 6.651]], "Si": [[0.99, 9.605, 5.041], [4.782, 4.215, 10.709], [0.917, 3.305, 4.177], [7.801, 2.14, 2.178], [5.176, 9.856, 2.849], [3.379, 4.161, 5.729], [5.59, 10.318, 8.243], [9.278, 5.774, 7.888], [8.56, 9.919, 9.331], [7.317, 8.037, 7.439], [3.005, 10.251, 9.907], [6.427, 4.539, 1.746], [1.785, 4.329, 10.57], [0.46, 10.105, 2.206], [9.724, 7.725, 2.519], [9.874, 7.815, 5.705], [7.487, 3.326, 10.802], [9.405, 10.18, 6.595], [10.349, 3.631, 9.43], [2.961, 10.099, 7.207], [2.615, 8.253, 3.057], [6.166, 3.65, 4.573]], "Sr": [[0.47, 1.002, 7.338], [7.996, 9.996, 1.607], [10.132, 0.838, 3.752], [2.085, 1.778, 0.746], [3.993, 1.914, 8.582], [6.919, 7.314, 4.048], [6.548, 0.131, 5.074], [10.393, 4.301, 1.176], [8.385, 6.719, 10.746], [0.17, 8.597, 8.527], [1.167, 7.176, 0.342], [0.945, 4.867, 7.502], [6.266, 5.042, 7.422], [8.166, 1.99, 7.719], [3.702, 7.103, 8.933], [9.976, 0.961, 11.097], [3.076, 1.156, 4.551], [5.732, 0.29, 11.116]]}}, "run_times": ["melt and quench on the learned potential PET-MAD-S 1.6 (with VASP's single points, to correct its pressure), 6 runs (100 to 103 atoms): 5,651 to 7,016 s each on 4 vCPUs (AMD EPYC, Intel Xeon).", "r²SCAN+rVV10 relaxation in VASP, 6 runs (100 to 103 atoms): 254 to 3,477 s each on 16 vCPUs (AMD EPYC, Intel Xeon).", "r²SCAN response to a field in VASP, 4 runs (100 to 103 atoms): 1,003 to 1,655 s each on 16 vCPUs (AMD EPYC, Intel Xeon).", "r²SCAN+rVV10 force constants in VASP, 4 runs (100 to 103 atoms): 551 to 1,159 s each on 16 vCPUs (AMD EPYC).", "r²SCAN+rVV10 elastic constants in VASP, 5 runs (100 to 103 atoms): 828 to 1,629 s each on 16 vCPUs (AMD EPYC, Intel Xeon).", "HSE06 levels in VASP, 4 runs (100 to 103 atoms): 247 to 321 s each on 16 vCPUs (AMD EPYC).", "r²SCAN optical spectrum in VASP, 4 runs (100 to 103 atoms): 569 to 967 s each on 16 vCPUs (AMD EPYC).", "r²SCAN+rVV10 elastic constants in VASP, with no result: 1,439 s on 16 vCPUs (Intel Xeon)."]}